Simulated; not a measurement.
{"formula": "Ru2HfGa", "space_group": "P4/mmm", "property": "orbital make-up of the electronic states", "method": {"name": "r²SCAN, with Löwdin's projections of the states", "program": "our DFT code", "known_error": "In our tests on 61 crystals, our DFT code and VASP agreed within 0.05 eV on a centre and 1 point on a share nine times in ten, but another choice of orbitals often changes a share by 10 to 60% of itself, and typically moves a centre by 0.1 eV, or by 0.3 for an early metal's d and 0.7 for a metal's p."}, "notes": ["Our DFT code projects the states on free atoms' orbitals, made orthogonal by Löwdin's method, and our own script averages over energy, so counts and shares are approximate.", "A shell's centre is the mean energy of the middle 80% of its filled states, over all its element's atoms, and its marks are the means around their 10% and 90% points. Its count includes its share of the bonds, so a formally empty shell has one too.", "Energies are from the Fermi level, and states are counted down to −12 eV, or −17 for Hf 5d, Ga 4s and Ga 4p. A shell may have gaps between its marks, so its centre is a mean and needn't be a level. Weight in a distant band can pull a mark far out, and the centre too.", "Densities of states are of both spins, and are converged to about 5%, except beside narrow peaks and in dips. Those at the Fermi level are averaged over about 0.1 eV, so beside a steep edge they take in its tail.", "The rest of the states lies in shells that aren't named, such as most elements' outer s, or in no orbital, as between the atoms. Most metals' empty p shells aren't projected on, so their neighbours' counts and shares take in part of that weight.", "These states are calculated without spin–orbit coupling, which would split Hf 5d."], "structure": {"cell": {"a": 4.341, "c": 3.203}, "sites": [["Ru", "2e", 0, 0.5, 0.5], ["Hf", "1a", 0, 0, 0], ["Ga", "1c", 0.5, 0.5, 0]], "relaxed_in": "r²SCAN", "starting_structure": "a calculated one from the Open Quantum Materials Database"}, "values": {"filled_shells": {"Ru 4d": {"electrons_per_atom": 7.4, "centre_eV": -2.18, "lower_mark_eV": -4.2, "upper_mark_eV": -0.5}, "Hf 5d": {"electrons_per_atom": 2.8, "centre_eV": -2.94, "lower_mark_eV": -5.3, "upper_mark_eV": -1.0}, "Ga 4s": {"electrons_per_atom": 1.0, "centre_eV": -7.29, "lower_mark_eV": -8.6, "upper_mark_eV": -4.4}, "Ga 4p": {"electrons_per_atom": 2.2, "centre_eV": -3.27, "lower_mark_eV": -5.8, "upper_mark_eV": -1.0}}, "states_at_the_fermi_level_per_eV_per_atom": 0.5, "mean_states_per_eV_per_atom_in_ranges_from_the_fermi_level": {"−1.5 to 0 eV": 1.05, "−0.3 to 0 eV": 0.72, "0 to 0.3 eV": 0.42, "0 to 1.5 eV": 0.22}, "shares_at_the_fermi_level_percent": {"Ru 4d": 63, "Hf 5d": 18, "Ga 4p": 9, "Ga 4s": 1, "the rest": 10}, "states_at_the_fermi_level_per_eV_per_atom_of_its_element": {"Ru 4d": 0.64, "Hf 5d": 0.35, "Ga 4s": 0.015, "Ga 4p": 0.17}}, "ground_state": {"method": "r²SCAN", "program": "our DFT code", "energy_above_hull_meV_per_atom": 9, "magnetic_order": "none"}, "notes_on_the_results": {"notes": ["Within 1.5 eV of the Fermi level the density of states, per eV and atom and averaged over about 0.1 eV, is highest (1.31) at −1.45 eV. Within 1.5 eV of the Fermi level it is lowest (0.052) at +0.95 eV."]}, "run_times": {"this_property": ["Our DFT code, r²SCAN single point with density of states (4 atoms, 704 k-points, 4,500-point k-mesh for the density of states): 17 s on 4 vCPUs (AMD EPYC)."]}}